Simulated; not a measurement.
{"formula": "CsCeGaSe4", "space_group": "P2_1/m", "property": "magnetic ground state among collinear orders", "method": {"name": "r²SCAN+rVV10", "program": "dft", "known_error": "On compounds of Ce, Yb and the actinides in our tests, it told rightly whether a magnet has a net moment or is an antiferromagnet in 29 of 41, and gave moments to 30 of 43 that have no magnetic order. Its competing phases and elements may have used any of our builds. Put on one zero, their energies agreed within 0.13 meV per atom in nine of ten, but about one magnetic run in fifty ended in another state."}, "notes": ["r²SCAN leaves the 4f electron of trivalent Ce at the Fermi level, which can make an insulator a metal. A partly filled 4f shell has several states in r²SCAN, and a calculation can end in one that is up to 0.1 eV per atom above the lowest."], "caution": "Some of these results are doubtful; see the notes after them.", "values": {"magnetic_order": "none", "kind_of_order_is_decided_in_this_method": true, "net_moment_μB_per_formula_unit": 0.0}, "structure": {"cell": {"a": 6.666, "b": 6.909, "c": 9.74, "beta": 109.94}, "sites": [["Cs", "2e", 0.2392, 0.25, 0.0528], ["Ce", "2e", 0.2348, 0.25, 0.5534], ["Ga", "2e", 0.7828, 0.25, 0.6661], ["Se", "2e", 0.5514, 0.25, 0.4184], ["Se", "2e", 0.5859, 0.25, 0.8265], ["Se", "4f", 0.0289, 0.5146, 0.7]], "relaxed_in": "r²SCAN+rVV10", "starting_structure": "a calculated one from the Alexandria database"}, "ground_state": {"method": "r²SCAN+rVV10", "program": "dft", "energy_above_hull_meV_per_atom": 67}, "notes_on_the_results": {"notes": ["No lower state came from starting with parallel or opposed spins.", "In r²SCAN+rVV10, a gap as narrow as this crystal's is often half the real one, or less.", "Its Ce comes out tetravalent, with no moment, which is doubtful in a compound without N, O, F or Cl: in our tests Ce was trivalent in all 30 such compounds that had a gap and a measured structure, though most of their formulas ask for that. So the real crystal, if it exists, may have moments on Ce, and then a narrower gap or none, whatever the method's usual error."]}}